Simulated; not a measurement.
{"formula": "C6H14O2S2", "space_group": "P-1", "property": "band gap under pressure", "method": {"name": "r²SCAN+rVV10, from cells of slightly less and more volume with the shape and atoms relaxed, at 0 K", "program": "dft", "known_error": "In our tests of r²SCAN on nine mostly stiff crystals without moments, the gap's dE/d ln V was on average 1.0 eV from the measured one and its dE/dP 7 meV per GPa, though a soft crystal's error per GPa can be many times that."}, "notes": ["Its molecules, chains or layers are only weakly bound to one another, so the modulus, and any slope per GPa, is rough.", "The remaining notes are on the crystal's structure and ground state.", "In a crystal of molecules, the gap in r²SCAN+rVV10 was typically 35 to 45% narrower than by G₀W₀ in our tests."], "caution": "Some of these results are doubtful; see the notes after them.", "structure": {"cell": {"a": 5.259, "b": 5.505, "c": 8.116, "alpha": 86.43, "beta": 84.21, "gamma": 65.49}, "sites": [["C", "2i", 0.1164, 0.3716, 0.4687], ["C", "2i", 0.3076, 0.7987, 0.1225], ["C", "2i", 0.3235, 0.9561, 0.2647], ["H", "2i", 0.1504, 0.2041, 0.5565], ["H", "2i", 0.113, 0.77, 0.1353], ["H", "2i", 0.314, 0.3917, 0.436], ["H", "2i", 0.3197, 0.8961, 0.0025], ["H", "2i", 0.319, 0.8546, 0.3845], ["H", "2i", 0.4811, 0.6014, 0.1235], ["H", "2i", 0.5082, 1.0019, 0.2505], ["O", "2i", 0.2303, 0.7775, 0.6752], ["S", "2i", 0.0265, 0.2775, 0.2794]], "relaxed_in": "r²SCAN+rVV10", "starting_structure": "a measured one from the Crystallography Open Database"}, "values": {"gap_slope_with_pressure_meV_per_GPa": -66.4, "gap_slope_with_log_volume_eV": 0.8, "least_direct_gap_slope_with_log_volume_eV": 0.77, "hydrostatic_bulk_modulus_GPa": 12.1}, "ground_state": {"method": "r²SCAN+rVV10", "program": "dft", "energy_above_hull_meV_per_atom": 140, "band_gap_eV": 4.52, "magnetic_order": "none"}, "notes_on_the_results": {"notes": ["With 2% less and more volume (steps of 0.02 in ln V), and the shape and atoms relaxed, the pressure changes by +0.26 and −0.22 GPa, which is a bulk modulus of 12.1 GPa. Each 1% of volume changes a by 0.22%, b by 0.28% and c by 0.49%, and the angles too.", "The r²SCAN+rVV10 gap changes by −17 meV when squeezed and by +16 meV when stretched, so dE/d ln V is 0.80 eV and dE/dP is −66.4 meV per GPa.", "The least direct gap changes by −16 meV when squeezed and by +15 meV when stretched, so its dE/d ln V is 0.77 eV and its dE/dP is −63.7 meV per GPa.", "A slope of under 1 eV in the volume is within the method's error, so even its sign is unsure.", "The remaining notes are on the crystal's structure and ground state.", "Its volume ends 11% smaller and its cell's c ends 7% shorter than in the measured structure from which it began. The calculation leaves out thermal and zero-point expansion."]}, "run_times": {"this_property": ["r²SCAN+rVV10 relaxation in a fixed cell, 11 runs (24 atoms, 196 k-points): from 7 s (1 step) to 68 s (7 steps) on 16 vCPUs, summing to 4.1 min.", "r²SCAN+rVV10 single point with band energies, 3 runs (24 atoms, 48 k-points, bands at 96 k-points): 5 s each on 16 vCPUs (AMD EPYC), summing to 15 s.", "Together these used 70 vCPU-minutes."]}}